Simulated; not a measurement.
{"formula": "NaLiTl2Cl8", "space_group": "I-4", "property": "relaxed structure and formation energy", "method": {"name": "r²SCAN+rVV10", "program": "our DFT code"}, "notes": ["The values with spin–orbit coupling rest on a further run, with no atom moved. All the others leave it out. In our tests on six compounds, our DFT code and VASP differed by 0.01 eV per atom on average in the coupling's effect on the formation energy.", "The hull is built from a list of measured and predicted phases of these elements, in the same method. Most of those were relaxed by a learned potential and then loosely by DFT, which in a few left the potential's cell as it was.", "Without spin–orbit coupling, which lowers free atoms of Tl, Pb, Bi and Po, the cohesive energy is too high.", "A label such as Tl1 counts that element's sites, in the structure's order.", "The formation energy is relative to bcc Na, bcc Li, hcp Tl and Cl₂ molecules.", "Our list of phases has no other structure of this formula, so none was compared.", "The gap of a halide in r²SCAN+rVV10 is typically 25 to 35% too narrow, by our tests."], "caution": "Some of these results are doubtful; see the notes after them.", "values": {"formation_energy_eV_per_atom": -1.301, "energy_above_hull_meV_per_atom": 37, "cohesive_energy_eV_per_atom": 2.8, "band_gap_eV": 2.39, "gap_is_direct": true, "least_direct_gap_eV": 2.39, "density_g_per_cm3": 3.97, "volume_Å3_per_atom": 25.15, "magnetic_order": "none", "formation_energy_with_spin_orbit_eV_per_atom": -1.29, "band_gap_with_spin_orbit_eV": 2.39, "least_direct_gap_with_spin_orbit_eV": 2.39, "dimensions_of_bonding": 3, "is_polar": false, "nearest_neighbours_Å": {"Tl–Cl": 2.46, "Li–Cl": 2.6, "Na–Cl": 2.72}, "neighbours": {"Na": "8 Cl (4 at 2.72 and 4 at 3.25 Å) [distorted NaCl₈ triangular dodecahedron]", "Li": "4 Cl at 2.60 Å [LiCl₄, with angles of 101 and 128°]", "Tl1": "4 Cl at 2.46 Å [TlCl₄ tetrahedron, angles 105 to 118°]", "Tl2": "4 Cl at 2.49 Å [TlCl₄ tetrahedron, angles 102 to 125°]", "Cl1": "1 Tl at 2.46 Å and 1 Na at 2.72 Å", "Cl2": "1 Tl at 2.49 Å, 1 Li at 2.60 Å and 1 Na at 3.25 Å"}, "lowest_mixture_of_other_formulas": [{"formula": "TlCl3", "space_group": "C2/m", "share_of_atoms": 0.556, "formation_energy_eV_per_atom": -0.939, "structure_is_from": "the Materials Project"}, {"formula": "Na3TlCl6", "space_group": "P-31c", "share_of_atoms": 0.278, "formation_energy_eV_per_atom": -1.665, "structure_is_by_analogy": true}, {"formula": "LiCl", "space_group": "Fm-3m", "share_of_atoms": 0.167, "formation_energy_eV_per_atom": -2.126, "structure_is_from": "the Materials Project"}], "energy_above_that_mixture_meV_per_atom": 37}, "structure": {"cell": {"a": 6.368, "c": 14.884}, "sites": [["Na", "2a", 0, 0, 0], ["Li", "2c", 0, 0.5, 0.25], ["Tl", "2b", 0, 0, 0.5], ["Tl", "2d", 0, 0.5, 0.75], ["Cl", "8g", 0.2115, 0.2542, 0.4152], ["Cl", "8g", 0.2125, 0.7738, 0.8269]], "relaxed_in": "r²SCAN+rVV10", "before_relaxation": {"source": "a calculated one from the Alexandria database", "space_group": "I-4", "cell": {"a": 6.119, "c": 19.237}, "sites": [["Na", "2a", 0, 0, 0], ["Li", "2c", 0, 0.5, 0.25], ["Tl", "2b", 0, 0, 0.5], ["Tl", "2d", 0, 0.5, 0.75], ["Cl", "8g", 0.2237, 0.2439, 0.4261], ["Cl", "8g", 0.2285, 0.7711, 0.8141]]}}, "notes_on_the_results": {"notes": ["DFT reaches this structure both by itself and after a learned potential has taken the relaxation's first steps. No distortion of lower symmetry was looked for, except any that an order of spins or orbitals brings, so the crystal may be unstable against one.", "The crystal's relaxation moved far from the starting structure.", "Through its 8 Cl, Na shares corners with 4 Li and 8 Tl. Through its 4 Cl, Li shares corners with 4 Na and 4 Tl. Through its 4 Cl, Tl1 shares corners with 4 Na. Through its 4 Cl, Tl2 shares corners with 4 Na and 4 Li.", "The crystal's strongest bonds, judged by their lengths, formed layers before its relaxation, and now form a three-dimensional network. A bond that joins them, Na–Cl, has shortened from 4.09 to 3.25 Å.", "No moments survive from a start with parallel spins.", "The band gap is direct, at Γ."], "on_the_method": {"known_error": "On compounds with a large volume per atom in our tests, it missed measured formation enthalpies by 0.06 eV per atom and volumes by 1.7% on average. Its competing phases and elements may have used any of our builds. Put on one zero, their energies agreed within 0.13 meV per atom in nine of ten, but about one magnetic run in fifty ended in another state."}}, "run_times": {"relaxation_and_ground_state": ["The learned potential PET-MAD, first guess at the structure, which DFT may not use (12 atoms): 9 s on 4 vCPUs (AMD EPYC).", "Our DFT code, r²SCAN+rVV10 single point, 3 runs (12 atoms): from 11 s (3×3×3 k-mesh) to 22 s (32 k-points, spin-polarised) on 4 vCPUs (Intel Xeon), summing to 52 s.", "Our DFT code, r²SCAN+rVV10 relaxation, 4 runs (12 atoms): from 14 s (3×3×3 k-mesh, 2 steps) to 26 s (32 k-points, 7 steps) on 4 vCPUs (Intel Xeon), summing to 79 s.", "Our DFT code, r²SCAN+rVV10 relaxation (12 atoms, 128 k-points, 2 steps): 11 s on 16 vCPUs (Intel Xeon).", "Our DFT code, r²SCAN+rVV10 single point with band energies (12 atoms, 32 k-points, bands at 49 k-points): 16 s on 16 vCPUs (Intel Xeon).", "Our DFT code, r²SCAN+rVV10 single point with band energies (12 atoms, 32 k-points, bands at 3 k-points): 14 s on 4 vCPUs (Intel Xeon).", "Our DFT code, r²SCAN+rVV10+SOC single point with band energies (12 atoms, 3×3×3 k-mesh, bands at 8 k-points): 8 s on 16 vCPUs (Intel Xeon).", "Together these used 20 vCPU-minutes."]}}